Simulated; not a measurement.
{"formula": "Ta4Sn", "space_group": "C2/m", "property": "electric field gradients and quadrupole couplings", "method": {"name": "r²SCAN", "program": "dft", "known_error": "In our tests on 74 crystals, 83 quadrupole couplings of various elements lay typically 10% from the measured ones, and within 25% four times in five, though small ones can be far off."}, "notes": ["The gradients are for atoms at rest. Vzz is the tensor's principal value of largest size. A coupling is the size of eQVzz/h, for the isotope's tabulated quadrupole moment Q (Stone, IAEA, INDC(NDS)-0833, 2021). A site's number counts its element's sites in the structure's order.", "Spin–orbit coupling is left out, which can move the gradients at and beside Ta and Sn. In our tests it moved some heavy elements' by next to nothing, and Bi's in Bi₂Se₃ by over half.", "The remaining notes are on the crystal's structure and ground state.", "r²SCAN puts grey tin, the reference for Sn, about 0.1 eV per atom too far below white tin, the metal (against the real difference in Mehl et al., arXiv:2010.07168). So a metal's formation energy can be about 0.1 eV too high for each Sn atom, as our fit to measured intermetallics also finds, with a wide scatter. That changes its energy above the hull only where elemental Sn is a competing phase."], "caution": "Some of these results are doubtful; see the notes after them.", "structure": {"cell": {"a": 13.611, "b": 4.742, "c": 2.933, "beta": 98.52}, "sites": [["Ta", "4i", 0.2052, 0, 0.8054], ["Ta", "4i", 0.3962, 0, 0.598], ["Sn", "2a", 0, 0, 0]], "relaxed_in": "r²SCAN", "starting_structure": "a calculated one from the Alexandria database"}, "values": {"sites": {"Ta1": {"Vzz_1e21_V_per_m2": 20.4, "asymmetry": 0.58, "Vzz_axis": "at 26° to its shortest bond (to Ta)", "isotope": "181Ta", "quadrupole_coupling_size_MHz": 1566, "highest_NQR_line_MHz": 324}, "Ta2": {"Vzz_1e21_V_per_m2": 17.7, "asymmetry": 0.4, "Vzz_axis": "along b", "isotope": "181Ta", "quadrupole_coupling_size_MHz": 1358, "highest_NQR_line_MHz": 286}, "Sn": {"Vzz_1e21_V_per_m2": 15.4, "asymmetry": 0.18}}}, "ground_state": {"method": "r²SCAN", "program": "dft", "energy_above_hull_meV_per_atom": 127, "magnetic_order": "none"}, "notes_on_the_results": {"notes": ["By Löwdin's projections, Ta1's d orbitals hold 4.08 electrons, and dxy + dx²−y² − (dxz + dyz)/2 − dz² is +0.07, with z along the axis of Vzz; Ta2's d orbitals hold 4.15 electrons, and dxy + dx²−y² − (dxz + dyz)/2 − dz² is +0.10, with z along the axis of Vzz. These counts move charge from anions to cations, so they compare only between sites with like neighbours, and to about 0.03 electron. A positive imbalance makes Vzz more positive, but uneven p orbitals, which aren't counted, often outweigh it.", "At Sn, a coarser mesh of k-points may change the gradient by up to a quarter, or by 0.04 × 10²¹ V/m² where it is small."]}, "run_times": {"this_property": ["r²SCAN single point with electric field gradients, 2 runs (5 atoms): 11 s (2,176 k-points) and 19 s (4,320 k-points) on 16 vCPUs (AMD EPYC).", "r²SCAN single point (5 atoms, 1,008 k-points): 25 s on 4 vCPUs (AMD EPYC).", "Together these used 9.7 vCPU-minutes."]}}